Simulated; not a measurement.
{"formula": "La2Ni3PtP4", "space_group": "P-4m2", "property": "orbital make-up of the electronic states", "method": {"name": "r²SCAN, with Löwdin's projections of the states", "program": "our DFT code", "known_error": "In our tests on 61 crystals, our DFT code and VASP agreed within 0.05 eV on a centre and 1 point on a share nine times in ten, but another choice of orbitals often changes a share by 10 to 60% of itself, and typically moves a centre by 0.1 eV, or by 0.3 for an early metal's d and 0.7 for a metal's p."}, "notes": ["Our DFT code projects the states on free atoms' orbitals, made orthogonal by Löwdin's method, and our own script averages over energy, so counts and shares are approximate.", "A shell's centre is the mean energy of the middle 80% of its filled states, over all its element's atoms, and its marks are the means around their 10% and 90% points. Its count includes its share of the bonds, so a formally empty shell has one too.", "Energies are from the Fermi level, and states are counted down to −12 eV, or −17 for La 5d and P 3p. A shell may have gaps between its marks, so its centre is a mean and needn't be a level. Weight in a distant band can pull a mark far out, and the centre too.", "Densities of states are of both spins, and are converged to about 5%, except beside narrow peaks and in dips. Those at the Fermi level are averaged over about 0.1 eV, so beside a steep edge they take in its tail.", "The rest of the states lies in shells that aren't named, such as most elements' outer s, or in no orbital, as between the atoms. Most metals' empty p shells aren't projected on, so their neighbours' counts and shares take in part of that weight.", "The d shell of La is wide enough to take in part of the neighbours' states, so its weight in the filled states and at the Fermi level can be too high.", "The f shell of La is empty in the free atom, so its count is mixed in from other states, and its weight in the filled states and at the Fermi level depends much on the projection.", "These states are calculated without spin–orbit coupling, which would split Pt 5d."], "values": {"filled_shells": {"La 5d": {"electrons_per_atom": 2.4, "centre_eV": null, "lower_mark_eV": null, "upper_mark_eV": -0.7}, "La 4f": {"electrons_per_atom": 0.2, "centre_eV": -2.37, "lower_mark_eV": -6.3, "upper_mark_eV": -0.4}, "Ni 3d": {"electrons_per_atom": 8.8, "centre_eV": -2.39, "lower_mark_eV": -4.4, "upper_mark_eV": -0.9}, "Pt 5d": {"electrons_per_atom": 8.9, "centre_eV": -4.18, "lower_mark_eV": -6.2, "upper_mark_eV": -1.6}, "P 3p": {"electrons_per_atom": 3.6, "centre_eV": -4.44, "lower_mark_eV": -6.8, "upper_mark_eV": -1.3}}, "states_at_the_fermi_level_per_eV_per_atom": 0.39, "mean_states_per_eV_per_atom_in_ranges_from_the_fermi_level": {"−1.5 to 0 eV": 0.59, "−0.3 to 0 eV": 0.43, "0 to 0.3 eV": 0.43, "0 to 1.5 eV": 0.34}, "shares_at_the_fermi_level_percent": {"Ni 3d": 38, "P 3p": 26, "La 5d": 15, "Pt 5d": 10, "La 4f": 4, "the rest": 7}, "states_at_the_fermi_level_per_eV_per_atom_of_its_element": {"La 5d": 0.28, "La 4f": 0.075, "Ni 3d": 0.49, "Pt 5d": 0.4, "P 3p": 0.26}}, "structure": {"cell": {"a": 4.153, "c": 9.317}, "sites": [["La", "2g", 0, 0.5, 0.2582], ["Ni", "1a", 0, 0, 0], ["Ni", "2g", 0, 0.5, 0.6075], ["Pt", "1b", 0.5, 0.5, 0], ["P", "1c", 0.5, 0.5, 0.5], ["P", "1d", 0, 0, 0.5], ["P", "2g", 0, 0.5, 0.8628]], "relaxed_in": "r²SCAN", "starting_structure": "a calculated one from the Alexandria database"}, "ground_state": {"method": "r²SCAN", "program": "our DFT code", "energy_above_hull_meV_per_atom": 61, "magnetic_order": "none"}, "notes_on_the_results": {"notes": ["Part of La 5d lies far down, among the s bands, which pull its lower mark down to −10.2 eV, and can pull its centre too, which comes out at −3.65 eV, so neither is given as a value.", "Within 1.5 eV of the Fermi level the density of states, per eV and atom and averaged over about 0.1 eV, is highest (0.90) at the lower end of that range. Within 1.5 eV of the Fermi level it is lowest (0.21) at +1.00 eV."]}, "run_times": {"this_property": ["Our DFT code, r²SCAN single point with density of states (10 atoms, 324 k-points, 1,792-point k-mesh for the density of states): 24 s on 16 vCPUs (AMD EPYC)."]}}